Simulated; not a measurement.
{"formula": "BaIr4In2Sn4", "space_group": "I-42m", "property": "orbital make-up of the electronic states", "method": {"name": "r²SCAN, with Löwdin's projections of the states", "program": "our DFT code", "known_error": "In our tests on 61 crystals, our DFT code and VASP agreed within 0.05 eV on a centre and 1 point on a share nine times in ten, but another choice of orbitals often changes a share by 10 to 60% of itself, and typically moves a centre by 0.1 eV, or by 0.3 for an early metal's d and 0.7 for a metal's p."}, "notes": ["Our DFT code projects the states on free atoms' orbitals, made orthogonal by Löwdin's method, and our own script averages over energy, so counts and shares are approximate.", "A shell's centre is the mean energy of the middle 80% of its filled states, over all its element's atoms, and its marks are the means around their 10% and 90% points. Its count includes its share of the bonds, so a formally empty shell has one too.", "Energies are from the valence-band top, and states are counted down to −12 eV, or −17 for Ba 5p, In 5s, In 5p, Sn 5s and Sn 5p. A shell may have gaps between its marks, so its centre is a mean and needn't be a level. Weight in a distant band can pull a mark far out, and the centre too.", "The shares of the highest filled and the lowest empty state are means over any states that are degenerate with them. Those within 0.3 eV can differ, since a flatter band nearby can outweigh that state.", "The rest of the states lies in shells that aren't named, such as most elements' outer s, or in no orbital, as between the atoms. Most metals' empty p shells aren't projected on, so their neighbours' counts and shares take in part of that weight.", "The empty d shell of Ba is projected on for the shares, and not for the counts.", "The d shell of Ba is wide enough to take in part of the neighbours' states, so its weight in the filled states can be too high.", "The remaining notes are on the crystal's structure and ground state.", "In an intermetallic compound, boride, carbide or silicide of a transition metal, the gap in r²SCAN can be too wide as well as too narrow.", "With spin–orbit coupling a gap in r²SCAN is usually too narrow, so it needn't be nearer the real one than the gap without."], "values": {"filled_shells": {"Ba 5p": {"electrons_per_atom": 5.9, "centre_eV": -13.14, "lower_mark_eV": -13.3, "upper_mark_eV": -11.7}, "Ir 5d": {"electrons_per_atom": 8.2, "centre_eV": -2.52, "lower_mark_eV": -4.8, "upper_mark_eV": -1.0}, "In 5s": {"electrons_per_atom": 1.3, "centre_eV": -5.43, "lower_mark_eV": -8.4, "upper_mark_eV": -1.5}, "In 5p": {"electrons_per_atom": 2.0, "centre_eV": -3.27, "lower_mark_eV": -8.6, "upper_mark_eV": -0.6}, "Sn 5s": {"electrons_per_atom": 1.4, "centre_eV": -7.44, "lower_mark_eV": -9.4, "upper_mark_eV": -2.9}, "Sn 5p": {"electrons_per_atom": 2.6, "centre_eV": -3.09, "lower_mark_eV": -6.6, "upper_mark_eV": -0.6}}, "shares_within_0.3_eV_of_the_valence_band_top_percent": {"Ir 5d": 34, "Sn 5p": 33, "In 5p": 11, "Ba 5d": 8, "Sn 5s": 3, "In 5s": 1, "the rest": 8}, "shares_within_0.3_eV_of_the_conduction_band_bottom_percent": {"Ir 5d": 51, "Sn 5p": 24, "In 5p": 14, "Ba 5d": 5, "Sn 5s": 2, "In 5s": 1, "the rest": 3}, "shares_of_the_highest_filled_state_percent": {"Sn 5p": 36, "Ir 5d": 24, "In 5p": 16, "Ba 5d": 11, "Sn 5s": 3, "In 5s": 1, "the rest": 9}, "shares_of_the_lowest_empty_state_percent": {"Ir 5d": 55, "Sn 5p": 28, "In 5p": 13, "Sn 5s": 1, "the rest": 3}}, "structure": {"cell": {"a": 7.13, "c": 9.623}, "sites": [["Ba", "2a", 0, 0, 0], ["Ir", "8i", 0.1635, 0.1635, 0.4125], ["In", "4c", 0, 0.5, 0], ["Sn", "8i", 0.1822, 0.1822, 0.698]], "relaxed_in": "r²SCAN", "starting_structure": "a calculated one, made by putting other elements into a structure from the Materials Project or the Crystallography Open Database and relaxing it with the learned potential PET-OMat"}, "ground_state": {"method": "r²SCAN", "program": "our DFT code", "energy_above_hull_meV_per_atom": 0, "magnetic_order": "none"}, "notes_on_the_results": {"notes": ["The highest energy at which Ba 5p holds most of the states is −13.01 eV, and the next band begins 2.40 eV above that.", "These states are calculated without spin–orbit coupling, which would split Ba 5p, In 5p, Ir 5d and Sn 5p, and could mix or swap the make-up of the band edges.", "The remaining notes are on the crystal's structure and ground state.", "Spin–orbit coupling takes the ground state's density of states at the Fermi level from 0.00 to 0.03 per eV per atom."]}, "run_times": {"this_property": ["Our DFT code, r²SCAN single point with density of states, 2 runs (11 atoms, 6×6×6 k-mesh, 11×11×11 k-mesh for the density of states): 38 to 42 s each on 16 vCPUs.", "Of these, the runs added for the analysis of the shells (methods run: r²SCAN) used 10 vCPU-minutes.", "Of these, the runs added for the analysis of the band edges (methods run: r²SCAN) used 11 vCPU-minutes.", "A calculation may also rest on runs that weren't added for it."]}}